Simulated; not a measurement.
{"formula": "Na2NpF8", "space_group": "I4/mmm", "property": "magnetic ground state among collinear orders", "method": {"name": "r²SCAN", "program": "dft", "known_error": "On compounds of Ce, Yb and the actinides in our tests, it told rightly whether a magnet has a net moment or is an antiferromagnet in 29 of 41, and gave moments to 30 of 43 that have no magnetic order."}, "notes": ["The moments are spins alone, and a site's is that within a sphere whose radius is about 0.4 of its atom's shortest bond.", "The values with spin–orbit coupling rest on a further run, with no atom moved and the spins started along c. All the others leave it out. A small change in an actinide's spin doesn't show that the coupling matters little.", "A partly filled 5f shell has several states in r²SCAN, and a calculation can end in one that is up to 0.1 eV per atom above the lowest, with another gap and another ranking of the magnetic orders.", "The moments on neptunium are the spins alone, without the orbital moment, which opposes the spin and is usually as large or larger. The real moments on neptunium, and their order, may be quite different, or they may vanish.", "r²SCAN puts the filled 5f levels of neptunium too high and the empty ones too low, so the real gap may be much wider than r²SCAN's, as it was by 1.5 to 2 eV in our tests of three dioxides.", "With spin–orbit coupling a gap in r²SCAN is usually too narrow, so it needn't be nearer the real one than the gap without."], "caution": "Some of these results are doubtful; see the notes after them.", "values": {"magnetic_order": "ferromagnetic", "kind_of_order_is_decided_in_this_method": false, "net_moment_μB_per_formula_unit": 1.0, "magnetisation_T": 0.074, "site_moments_μB": {"Np": 0.94}, "with_spin_orbit": {"sizes_of_spin_moments_μB": {"Np": 0.85}, "net_spin_moment_μB_per_formula_unit": 0.9}, "without_it_on_the_same_k_points": {"sizes_of_spin_moments_μB": {"Np": 0.94}, "net_spin_moment_μB_per_formula_unit": 1.0}, "list_of_orders": [{"order": "spins opposed in none of the Np–Np pairs at 5.50 Å and all at 6.49 Å", "energy_meV_per_magnetic_atom": -0.3}, {"order": "spins opposed in half of the Np–Np pairs at 5.50 Å and half at 6.49 Å", "energy_meV_per_magnetic_atom": 0.0}, {"order": "parallel spins", "energy_meV_per_magnetic_atom": 0}, {"order": "spins opposed in all of the Np–Np pairs at 5.50 Å and half at 6.49 Å", "energy_meV_per_magnetic_atom": 0.0}]}, "structure": {"cell": {"a": 5.502, "c": 10.39}, "sites": [["Na", "4d", 0, 0.5, 0.25], ["Np", "2a", 0, 0, 0], ["F", "16m", 0.2209, 0.2209, 0.1183]], "relaxed_in": "r²SCAN", "starting_structure": "a guess, made by putting other elements into another crystal's structure, and relaxing or resizing it with learned potentials"}, "ground_state": {"method": "r²SCAN", "program": "dft", "energy_above_hull_meV_per_atom": 29}, "notes_on_the_results": {"notes": ["By their coarse meshes of k-points, the list's energies can be several meV off.", "The lowest orders that were compared lie within 1 meV per magnetic atom of each other, so in this method the crystal would order only below about 10 K, if at all, unless other pairs of spins couple more strongly.", "The magnetic order is undecided, since the lowest states are too close to rank with confidence. One of them has opposed spins and no net moment, and the values are for another.", "No state is clearly lower than this one, of those found from five collinear starts. The list's distances and energies, per Np, are from rougher runs with fewer k-points, on the structure relaxed from parallel spins. With the full k-points, and relaxed only where that promised a gain, the best other state lies 0.1 meV per Np lower. That is so slight that parallel spins are shown by convention. The list leaves out the state without moments, which lies at +658."]}}